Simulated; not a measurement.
{"formula": "LaZr3", "space_group": "P4/mmm", "property": "Bader charges", "method": {"name": "r²SCAN, with Bader's analysis of the density", "program": "our DFT code", "known_error": "In our tests on over 100 crystals, our DFT code's and VASP's mean charges of an element differed by 0.01 e in the median, and by about 0.3 e at most, in perchlorates, where our DFT code's match a calculation with all the electrons."}, "notes": ["Sites are numbered by element in the order of the structure's list, and are given only where an element's atoms differ by 0.05 e or more.", "A Bader charge is not an oxidation state: in a salt it's usually smaller, and in an alloy it also counts how the atoms share the space.", "Our own script averages the atoms' charges, and gives any maximum of the density on a bond between two like atoms of a non-metal or metalloid to those atoms.", "Electrons between the atoms, as in an electride, count as an atom's unless the density has a maximum there."], "structure": {"cell": {"a": 3.238, "c": 9.984}, "sites": [["La", "1a", 0, 0, 0], ["Zr", "1b", 0, 0, 0.5], ["Zr", "2h", 0.5, 0.5, 0.2796]], "relaxed_in": "r²SCAN", "starting_structure": "a calculated one from the Alexandria database"}, "values": {"mean_charges_e": {"La": 0.19, "Zr": -0.06}, "charges_of_unlike_sites_e": {"Zr1": 0.27, "Zr2": -0.23}, "mean_basin_volumes_Å3": {"La": 29.1, "Zr": 25.2}}, "ground_state": {"method": "r²SCAN", "program": "our DFT code", "energy_above_hull_meV_per_atom": 132, "magnetic_order": "none"}, "run_times": {"this_property": ["Our DFT code, r²SCAN single point with Bader charges (4 atoms, 2,048 k-points): 35 s on 4 vCPUs (Intel Xeon)."]}}